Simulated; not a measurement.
{"formula": "AgBi2SbS6", "space_group": "R3", "property": "surface energy and band edges", "of": {"face": "(1 0 -1 1)", "terminations": ["S, with Bi at 0.16 Å beneath it as cut", "Ag, with S at 0.37 Å beneath it as cut"]}, "method": {"name": "r²SCAN+rVV10 on a slab", "program": "dft"}, "notes": ["The cut breaks 7.0 Bi–S (2.75 to 2.90 Å) and 2.3 Ag–S (2.45 Å) bonds per nm², for the two new faces together.", "The slab's two sides differ, so its energy and stress are their means, and any pair of numbers is in the order of the terminations.", "The slab is bare and stoichiometric. A learned potential (PET-OMat) chose its cut.", "The values leave out spin–orbit coupling.", "The remaining notes are on the crystal's structure and ground state.", "r²SCAN+rVV10 puts Cu's and Ag's filled d levels too high, so such a compound's gap is typically 0.6 to 1.1 eV too narrow, and can close."], "caution": "Some of these results are doubtful; see the notes after them.", "values": {"mean_surface_energy_J_per_m2": null, "ionisation_energy_eV": null, "electron_affinity_eV": null}, "structure": {"cell": {"a": 6.931, "c": 17.429}, "sites": [["Ag", "3a", 0, 0, 0], ["Bi", "3a", 0, 0, 0.2288], ["Bi", "3a", 0, 0, 0.7499], ["Sb", "3a", 0, 0, 0.4355], ["S", "9b", 0.0057, 0.4038, 0.1815], ["S", "9b", 0.0588, 0.6799, 0.0072]], "relaxed_in": "r²SCAN+rVV10", "starting_structure": "a calculated one from the Alexandria database", "slab": {"atoms": 40, "thickness_A": 22.7, "surface_cell": {"a": 6.93, "b": 7.05, "gamma": 119.4}}}, "ground_state": {"method": "r²SCAN+rVV10", "program": "dft", "energy_above_hull_meV_per_atom": 69, "magnetic_order": "none"}, "notes_on_the_results": {"notes": ["As cut, the slab has an electric field inside, from a polar cut or from charge that passes between its sides, and it wasn't relaxed. Another termination of this face needn't have one. Such a field tilts a slab's levels, and makes its energy depend on its thickness. So its figures are unreliable, and none is given as a value."], "on_the_method": {"known_error": "None applies, since it gives no value."}}, "run_times": {"this_property": ["The learned potential PET-OMat, first guess at the structure, which DFT may not use (10 atoms): 11 s on 4 vCPUs (Intel Xeon).", "The learned potential PET-OMat, screening and relaxations of candidate slabs, 4 runs (at most 128 atoms): from 65 s (1 face) to 7.3 min (14 faces) on 16 vCPUs, summing to 11 min.", "r²SCAN+rVV10 single point, 27 runs: from 12 s (30 atoms, 9 k-points, cell with vacuum) to 6.6 min (50 atoms, 64 k-points, cell with vacuum) on 16 vCPUs, summing to 47 min.", "r²SCAN+rVV10 single point, 4 runs (10 atoms): from 21 s to 38 s (both of those: 150 k-points) on 4 vCPUs (AMD EPYC), summing to 2.2 min.", "r²SCAN+rVV10 relaxation in a fixed cell, 5 runs (cell with vacuum): from 57 s (30 atoms, 16 k-points, 8 steps) to 6.0 min (50 atoms, 16 k-points, 8 steps) on 16 vCPUs (Intel Xeon), summing to 13 min.", "r²SCAN+rVV10 single point with band energies, 2 runs (bands at 20 k-points, cell with vacuum): 74 s (40 atoms, 20 k-points) and 2.6 min (50 atoms, 64 k-points) on 16 vCPUs (Intel Xeon).", "r²SCAN+rVV10 single point with band energies, 2 runs (10 atoms, bands at 1 k-point): 13 s (4×4×4 k-mesh) and 14 s (98 k-points) on 4 vCPUs (AMD EPYC).", "HSE06 single point with band energies (10 atoms, 4×4×4 k-mesh, bands at 2 k-points): 36 s on 16 vCPUs (AMD EPYC).", "HSE06 single point, 3 runs: from 18 s (10 atoms, 4×4×4 k-mesh) to 99 s (30 atoms, 9 k-points, cell with vacuum) on 16 vCPUs, summing to 3.6 min.", "Together these used 21 vCPU-hours.", "These runs were for 8 cuts of its faces together."]}}